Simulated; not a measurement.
{"formula": "CaU2Si2O10(OH)2·5H2O", "space_group": "P2_1", "property": "electric field gradients and quadrupole couplings", "method": {"name": "r²SCAN", "program": "dft", "known_error": "In our tests on 74 crystals, 83 quadrupole couplings of various elements lay typically 10% from the measured ones, and within 25% four times in five, though small ones can be far off."}, "notes": ["The gradients are for atoms at rest. Vzz is the tensor's principal value of largest size. A coupling is the size of eQVzz/h, for the isotope's tabulated quadrupole moment Q (Stone, IAEA, INDC(NDS)-0833, 2021). A site's number counts its element's sites in the structure's order. The gradients are calculated with harder PAW data than usual, which can change the gradients at elements other than U by about a tenth.", "Spin–orbit coupling is left out, which can move the gradients at and beside U. In our tests it moved some heavy elements' by next to nothing, and Bi's in Bi₂Se₃ by over half.", "Our tests had no ²H. Where water or a CH₃, NH₃ or NH₄ group turns, a measured coupling is an average, and can be far smaller.", "The remaining notes are on the crystal's structure and ground state.", "Where empty 5f levels set the gap, that in r²SCAN can be far narrower than a hybrid functional's, and we haven't tested it against measurement.", "With spin–orbit coupling a gap in r²SCAN is usually too narrow, so it needn't be nearer the real one than the gap without."], "caution": "Some of these results are doubtful; see the notes after them.", "structure": {"cell": {"a": 6.676, "b": 7.012, "c": 15.834, "beta": 97.88}, "sites": [["Ca", "2a", 0.2319, 0.0074, 0.2322], ["U", "2a", 0.3637, 0.899, 0.9937], ["U", "2a", 0.3655, 0.9654, 0.4952], ["H", "2a", 0.0322, 0.5325, 0.6279], ["H", "2a", 0.03, 0.3357, 0.3404], ["H", "2a", 0.1483, 0.3358, 0.8231], ["H", "2a", 0.0761, 0.3443, 0.1218], ["H", "2a", 0.1843, 0.5903, 0.7095], ["H", "2a", 0.1762, 0.1208, 0.71], ["H", "2a", 0.2148, 0.4376, 0.1973], ["H", "2a", 0.265, 0.606, 0.3062], ["H", "2a", 0.2835, 0.0696, 0.7999], ["H", "2a", 0.4197, 0.7469, 0.7932], ["H", "2a", 0.4332, 0.7665, 0.6959], ["H", "2a", 0.4585, 0.6587, 0.2652], ["Si", "2a", 0.1582, 0.3999, 0.9628], ["Si", "2a", 0.1578, 0.4639, 0.4674], ["O", "2a", 0.0276, 0.8963, 0.9826], ["O", "2a", 0.026, 0.9725, 0.477], ["O", "2a", 0.0407, 0.5818, 0.6869], ["O", "2a", 0.0672, 0.4063, 0.8603], ["O", "2a", 0.0769, 0.4595, 0.3639], ["O", "2a", 0.1516, 0.317, 0.1782], ["O", "2a", 0.264, 0.1734, 0.7583], ["O", "2a", 0.3107, 0.6635, 0.2561], ["O", "2a", 0.3147, 0.2218, 0.9806], ["O", "2a", 0.3124, 0.6436, 0.4819], ["O", "2a", 0.3146, 0.2901, 0.4957], ["O", "2a", 0.3147, 0.5746, 0.9901], ["O", "2a", 0.357, 0.8889, 0.8777], ["O", "2a", 0.357, 0.984, 0.3799], ["O", "2a", 0.375, 0.9161, 0.1091], ["O", "2a", 0.3807, 0.9441, 0.6103], ["O", "2a", 0.4424, 0.6741, 0.7426]], "relaxed_in": "r²SCAN", "starting_structure": "a measured one from the Crystallography Open Database"}, "values": {"sites": {"Ca": {"Vzz_1e21_V_per_m2": -0.53, "asymmetry": 0.98, "isotope": "43Ca", "quadrupole_coupling_size_MHz": 0.525, "highest_NQR_line_MHz": 0.101}, "U1": {"Vzz_1e21_V_per_m2": 84.9, "asymmetry": 0.14, "Vzz_axis": "along c (towards a neighbouring O)"}, "U2": {"Vzz_1e21_V_per_m2": 89.5, "asymmetry": 0.15, "Vzz_axis": "along c (towards a neighbouring O)"}, "H1": {"Vzz_1e21_V_per_m2": 2.91, "asymmetry": 0.14, "isotope": "2H", "quadrupole_coupling_size_MHz": 0.201, "highest_NQR_line_MHz": 0.158}, "H2": {"Vzz_1e21_V_per_m2": 3.44, "asymmetry": 0.07, "isotope": "2H", "quadrupole_coupling_size_MHz": 0.238, "highest_NQR_line_MHz": 0.182}, "H3": {"Vzz_1e21_V_per_m2": 3.12, "asymmetry": 0.11, "isotope": "2H", "quadrupole_coupling_size_MHz": 0.216, "highest_NQR_line_MHz": 0.168}, "H4": {"Vzz_1e21_V_per_m2": 3.2, "asymmetry": 0.14, "isotope": "2H", "quadrupole_coupling_size_MHz": 0.221, "highest_NQR_line_MHz": 0.174}, "H5": {"Vzz_1e21_V_per_m2": 3.37, "asymmetry": 0.11, "isotope": "2H", "quadrupole_coupling_size_MHz": 0.233, "highest_NQR_line_MHz": 0.181}, "H6": {"Vzz_1e21_V_per_m2": 3.84, "asymmetry": 0.11, "isotope": "2H", "quadrupole_coupling_size_MHz": 0.266, "highest_NQR_line_MHz": 0.207}, "H7": {"Vzz_1e21_V_per_m2": 3.59, "asymmetry": 0.13, "isotope": "2H", "quadrupole_coupling_size_MHz": 0.248, "highest_NQR_line_MHz": 0.194}, "H8": {"Vzz_1e21_V_per_m2": 3.59, "asymmetry": 0.1, "isotope": "2H", "quadrupole_coupling_size_MHz": 0.248, "highest_NQR_line_MHz": 0.192}, "H9": {"Vzz_1e21_V_per_m2": 3.43, "asymmetry": 0.11, "isotope": "2H", "quadrupole_coupling_size_MHz": 0.237, "highest_NQR_line_MHz": 0.184}, "H10": {"Vzz_1e21_V_per_m2": 3.35, "asymmetry": 0.12, "isotope": "2H", "quadrupole_coupling_size_MHz": 0.231, "highest_NQR_line_MHz": 0.18}, "H11": {"Vzz_1e21_V_per_m2": 3.43, "asymmetry": 0.1, "isotope": "2H", "quadrupole_coupling_size_MHz": 0.237, "highest_NQR_line_MHz": 0.183}, "H12": {"Vzz_1e21_V_per_m2": 3.46, "asymmetry": 0.09, "isotope": "2H", "quadrupole_coupling_size_MHz": 0.239, "highest_NQR_line_MHz": 0.185}, "Si1": {"Vzz_1e21_V_per_m2": -2.05, "asymmetry": 0.56}, "Si2": {"Vzz_1e21_V_per_m2": -2.16, "asymmetry": 0.37}, "O1": {"Vzz_1e21_V_per_m2": 4.58, "asymmetry": 0.26, "isotope": "17O", "quadrupole_coupling_size_MHz": 2.83, "highest_NQR_line_MHz": 0.839}, "O2": {"Vzz_1e21_V_per_m2": 4.36, "asymmetry": 0.2, "isotope": "17O", "quadrupole_coupling_size_MHz": 2.7, "highest_NQR_line_MHz": 0.803}, "O3": {"Vzz_1e21_V_per_m2": -11.8, "asymmetry": 0.87, "isotope": "17O", "quadrupole_coupling_size_MHz": 7.32, "highest_NQR_line_MHz": 1.98}, "O4": {"Vzz_1e21_V_per_m2": 10.8, "asymmetry": 0.73, "isotope": "17O", "quadrupole_coupling_size_MHz": 6.68, "highest_NQR_line_MHz": 1.85}, "O5": {"Vzz_1e21_V_per_m2": 11.0, "asymmetry": 0.7, "isotope": "17O", "quadrupole_coupling_size_MHz": 6.82, "highest_NQR_line_MHz": 1.9}, "O6": {"Vzz_1e21_V_per_m2": -13.9, "asymmetry": 0.75, "isotope": "17O", "quadrupole_coupling_size_MHz": 8.58, "highest_NQR_line_MHz": 2.37}, "O7": {"Vzz_1e21_V_per_m2": -13.0, "asymmetry": 0.89, "isotope": "17O", "quadrupole_coupling_size_MHz": 8.05, "highest_NQR_line_MHz": 2.17}, "O8": {"Vzz_1e21_V_per_m2": -12.7, "asymmetry": 0.92, "isotope": "17O", "quadrupole_coupling_size_MHz": 7.85, "highest_NQR_line_MHz": 2.1}, "O9": {"Vzz_1e21_V_per_m2": -4.4, "asymmetry": 1.0, "isotope": "17O", "quadrupole_coupling_size_MHz": 2.72, "highest_NQR_line_MHz": 0.721}, "O10": {"Vzz_1e21_V_per_m2": -4.42, "asymmetry": 0.98, "isotope": "17O", "quadrupole_coupling_size_MHz": 2.74, "highest_NQR_line_MHz": 0.727}, "O11": {"Vzz_1e21_V_per_m2": -4.46, "asymmetry": 0.97, "isotope": "17O", "quadrupole_coupling_size_MHz": 2.76, "highest_NQR_line_MHz": 0.735}, "O12": {"Vzz_1e21_V_per_m2": -4.49, "asymmetry": 0.97, "isotope": "17O", "quadrupole_coupling_size_MHz": 2.78, "highest_NQR_line_MHz": 0.739}, "O13": {"Vzz_1e21_V_per_m2": 2.31, "asymmetry": 0.39, "isotope": "17O", "quadrupole_coupling_size_MHz": 1.43, "highest_NQR_line_MHz": 0.417}, "O14": {"Vzz_1e21_V_per_m2": 1.85, "asymmetry": 0.13, "isotope": "17O", "quadrupole_coupling_size_MHz": 1.14, "highest_NQR_line_MHz": 0.342}, "O15": {"Vzz_1e21_V_per_m2": 1.89, "asymmetry": 0.28, "isotope": "17O", "quadrupole_coupling_size_MHz": 1.17, "highest_NQR_line_MHz": 0.345}, "O16": {"Vzz_1e21_V_per_m2": 1.9, "asymmetry": 0.14, "isotope": "17O", "quadrupole_coupling_size_MHz": 1.18, "highest_NQR_line_MHz": 0.352}, "O17": {"Vzz_1e21_V_per_m2": -12.3, "asymmetry": 0.91, "isotope": "17O", "quadrupole_coupling_size_MHz": 7.59, "highest_NQR_line_MHz": 2.04}}}, "ground_state": {"method": "r²SCAN", "program": "dft", "energy_above_hull_meV_per_atom": 0, "magnetic_order": "none"}, "notes_on_the_results": {"notes": ["Where the asymmetry is near 1, Vzz's sign and axis say little.", "The remaining notes are on the crystal's structure and ground state.", "The ground state's band edges weren't searched for again with spin–orbit coupling, so its gap with that may be too wide."]}, "run_times": {"this_property": ["r²SCAN single point with electric field gradients (68 atoms, 60 k-points, 800 eV cutoff): 5.5 min on 16 vCPUs (Intel Xeon)."]}}